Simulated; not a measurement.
{"formula": "La3Cr2AmV2O12", "space_group": "P2", "property": "orbital make-up of the electronic states", "method": {"name": "r²SCAN+U (U = 1 eV on Cr and 1 eV on V), with Löwdin's projections of the states", "program": "our DFT code", "known_error": "In our tests on eleven compounds of Cr to Ni, VASP's U, which acts on other orbitals than our DFT code's, gave the d states 1 to 9 points more of the valence edge, in one made the lowest empty state another band's, and moved the d states' centre up by up to 0.4 eV and the anion's p down by up to 0.6 in the five where those were compared, while another choice of orbitals often changes a share by 10 to 60% of itself."}, "notes": ["Our DFT code projects the states on free atoms' orbitals, made orthogonal by Löwdin's method, and our own script averages over energy, so counts and shares are approximate.", "A shell's centre is the mean energy of the middle 80% of its filled states, over all its element's atoms, and its marks are the means around their 10% and 90% points. Its count includes its share of the bonds, so a formally empty shell has one too.", "What a shell has below the lowest energy that is counted, as in the 2s bands of N, O and F, is left out, so its count can be short.", "Energies are from the valence-band top, and states are counted down to −12 eV. A shell may have gaps between its marks, so its centre is a mean and needn't be a level. Weight in a distant band can pull a mark far out, and the centre too.", "The U lowers the filled states of the shell that it acts on and raises the empty ones, so these figures depend on its size.", "In reality the 5f states of Am are much changed by spin–orbit coupling and by correlation, which are left out, so their figures are only a rough guide.", "The shares of the highest filled and the lowest empty state are means over any states that are degenerate with them. Those within 0.3 eV can differ, since a flatter band nearby can outweigh that state.", "The rest of the states lies in shells that aren't named, such as most elements' outer s, or in no orbital, as between the atoms. Most metals' empty p shells aren't projected on, so their neighbours' counts and shares take in part of that weight.", "The d shells of La and Am are wide enough to take in part of the neighbours' states, so their weight in the filled states can be too high.", "The f shell of La is empty in the free atom, so its count is mixed in from other states, and its weight in the filled states depends much on the projection.", "The remaining notes are on the crystal's structure and ground state.", "Nearly all the compounds of Am from which the hull is built are copies of like elements' compounds, so a missing competing phase is likelier than usual.", "A partly filled 5f shell has several states in r²SCAN, and a calculation can end in one that is up to 0.1 eV per atom above the lowest, with another gap and another ranking of the magnetic orders. An order of the 5f electrons can distort a crystal far more here than it really does: in our tests it strained a cubic one by 3.5%. In our tests against measurement, r²SCAN bound trivalent americium too weakly, by about 0.8 eV for each Am atom, and tetravalent by 0.4. So it can make americium divalent where it really isn't.", "The ground state's moments on americium are the spins alone, without the orbital moments that spin–orbit coupling brings. In trivalent americium, the usual kind, the orbital moment cancels the spin, so americium may really have no moment.", "r²SCAN puts the filled 5f levels of americium too high and the empty ones too low, so the real gap may be much wider than r²SCAN's, as it was by 1.5 to 2 eV in our tests of three dioxides.", "r²SCAN+U can choose the wrong magnetic order, or give one to a crystal that really has none."], "caution": "The crystal's structure or ground state is in some doubt; see the notes after the results.", "structure": {"cell": {"a": 3.941, "b": 7.788, "c": 7.687, "beta": 90.01}, "sites": [["La", "1a", 0, 0, 0], ["La", "1a", 0, 0.4935, 0], ["La", "1b", 0, 0.9938, 0.5], ["Cr", "2e", 0.4984, 0.2441, 0.7481], ["Am", "1b", 0, 0.4857, 0.5], ["V", "2e", 0.4985, 0.7415, 0.7478], ["O", "1c", 0.5, 0.2961, 0], ["O", "1c", 0.5, 0.6937, 0], ["O", "1d", 0.5, 0.1888, 0.5], ["O", "1d", 0.5, 0.795, 0.5], ["O", "2e", 0.001, 0.741, 0.2502], ["O", "2e", 0.0015, 0.246, 0.2517], ["O", "2e", 0.4945, 0.4899, 0.6919], ["O", "2e", 0.4997, 0.9966, 0.1999]], "relaxed_in": "r²SCAN+U (U = 1 eV on Cr and 1 eV on V)", "starting_structure": "a guess, made by putting other elements into another crystal's structure, with its cell estimated from like compounds, by learned potentials and a fit to DFT's volumes"}, "values": {"filled_shells": {"La 5d": {"electrons_per_atom": 1.1, "centre_eV": -4.8, "lower_mark_eV": -6.2, "upper_mark_eV": -2.5}, "La 4f": {"electrons_per_atom": 0.2, "centre_eV": -3.55, "lower_mark_eV": -5.6, "upper_mark_eV": -1.4}, "Cr 3d": {"electrons_per_atom": 4.1, "centre_eV": -3.35, "lower_mark_eV": -6.0, "upper_mark_eV": -1.2}, "Am 6d": {"electrons_per_atom": 1.0, "centre_eV": -4.9, "lower_mark_eV": -6.3, "upper_mark_eV": -2.5}, "Am 5f": {"electrons_per_atom": 6.3, "centre_eV": -1.02, "lower_mark_eV": -2.4, "upper_mark_eV": -0.6}, "V 3d": {"electrons_per_atom": 3.1, "centre_eV": -2.69, "lower_mark_eV": -5.9, "upper_mark_eV": -0.1}, "O 2p": {"electrons_per_atom": 4.9, "centre_eV": -4.34, "lower_mark_eV": -6.1, "upper_mark_eV": -2.5}}, "shares_within_0.3_eV_of_the_valence_band_top_percent": {"V 3d": 67, "O 2p": 20, "Am 5f": 7, "Cr 3d": 2, "La 5d": 2, "La 4f": 1, "Am 6d": 1, "the rest": 1}, "shares_within_0.3_eV_of_the_conduction_band_bottom_percent": {"Am 5f": 75, "O 2p": 13, "V 3d": 6, "La 5d": 1, "Cr 3d": 1, "the rest": 2}, "shares_of_the_highest_filled_state_percent": {"V 3d": 59, "O 2p": 22, "Am 5f": 16, "La 5d": 1, "La 4f": 1, "the rest": 1}, "shares_of_the_lowest_empty_state_percent": {"Am 5f": 79, "O 2p": 12, "V 3d": 4, "La 5d": 2, "Cr 3d": 1, "the rest": 2}}, "ground_state": {"method": "r²SCAN+U", "program": "our DFT code", "energy_above_hull_meV_per_atom": 31, "magnetic_order": "antiferromagnetic"}, "notes_on_the_results": {"notes": ["The remaining notes are on the crystal's structure and ground state.", "The crystal's structure is within 0.1 Å of space group Pmm2.", "The crystal's relaxation began in space group Pmm2 with 20 atoms in the primitive cell, and didn't keep that symmetry.", "The electrons with a U may settle in several states, and this is the lowest that a search found in this cell.", "The ground state's band edges weren't searched for again with spin–orbit coupling, so its gap with that may be too wide."]}, "run_times": {"this_property": ["Our DFT code, r²SCAN+U single point with density of states (40 atoms, 4×4×4 k-mesh, 392-point k-mesh for the density of states, spin-polarised): 11 min on 16 vCPUs (Intel Xeon)."]}}